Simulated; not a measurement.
{"material": "amorphous As₆Se₉₄", "nominal_atomic_percent": {"As": 6.0, "Se": 94.0}, "how_its_cells_were_made": "A learned potential (a NEP) cooled 6 melts of about 100 atoms (starting temperature 1200 K) at 0.7 K/ps, under 0.3 GPa, and another, PET-MAD, annealed them. VASP, in r²SCAN+rVV10 without spin, then relaxed each glass's atoms and volume at 0 K. The melts were cooled under a load, which was chosen to bring six trial glasses near their measured densities. So fast a quench leaves more disorder than a real glass has, and the composition may really crystallise or unmix.", "cell": "Number 2 of 6. One cell's values scatter about the glass's.", "atoms_in_the_cell": {"As": 6, "Se": 94}, "structure": {"method": "A learned potential's quench, last relaxed in r²SCAN+rVV10 by our DFT code.", "cubic_cell_side_angstrom": 14.612, "positions_angstrom": {"As": [[10.25, 9.96, 1.52], [2.01, 5.31, 14.24], [3.05, 3.5, 8.72], [8.67, 3.59, 14.06], [7.52, 7.73, 10.93], [2.3, 2.09, 4.52]], "Se": [[0.89, 3.48, 13.06], [7.4, 9.7, 7.5], [5.64, 6.26, 7.55], [0.58, 13.49, 12.37], [0.11, 7.7, 6.32], [5.64, 10.08, 9.21], [10.33, 12.71, 9.62], [10.24, 8.9, 6.32], [5.04, 9.19, 13.58], [1.6, 9.61, 1.0], [12.95, 0.09, 0.43], [8.73, 13.69, 12.59], [8.82, 2.17, 3.17], [10.95, 7.77, 8.25], [6.82, 0.88, 0.21], [4.54, 6.28, 3.66], [1.79, 13.3, 4.93], [12.94, 10.83, 10.57], [4.27, 4.67, 13.62], [10.02, 12.43, 7.29], [1.75, 7.11, 12.66], [1.03, 5.98, 10.7], [1.96, 13.56, 10.36], [8.85, 10.28, 14.15], [2.86, 9.76, 7.28], [13.21, 0.9, 7.12], [13.69, 5.54, 1.73], [12.87, 3.38, 4.58], [5.49, 7.35, 12.23], [10.71, 13.0, 3.95], [9.33, 7.31, 3.41], [14.35, 4.34, 8.01], [7.63, 5.55, 0.47], [8.65, 0.39, 1.67], [12.3, 1.26, 11.69], [7.77, 12.15, 6.94], [13.16, 11.2, 6.25], [6.47, 8.76, 5.65], [9.88, 1.05, 8.83], [7.15, 2.46, 10.62], [4.99, 1.63, 10.67], [2.79, 11.47, 1.7], [11.89, 4.4, 2.77], [10.61, 2.45, 10.62], [10.9, 5.5, 7.6], [12.91, 9.2, 13.99], [7.21, 4.68, 6.78], [1.8, 4.34, 6.83], [14.23, 1.86, 1.39], [12.95, 12.96, 4.65], [6.13, 12.72, 3.55], [0.62, 8.36, 4.05], [9.56, 7.82, 12.26], [4.52, 8.44, 2.7], [7.34, 10.13, 10.83], [1.67, 10.05, 9.38], [10.85, 4.53, 13.36], [4.52, 5.29, 9.4], [12.21, 9.37, 5.15], [14.22, 2.16, 8.85], [9.6, 6.68, 1.19], [3.02, 10.86, 10.95], [4.45, 3.03, 5.25], [7.75, 12.37, 14.25], [5.25, 14.05, 11.64], [11.07, 1.88, 6.99], [14.18, 10.79, 0.44], [8.87, 4.68, 8.44], [7.27, 4.22, 12.2], [2.36, 3.4, 2.47], [2.33, 7.47, 7.04], [11.17, 0.89, 13.82], [6.15, 8.9, 1.04], [4.45, 2.04, 7.39], [10.56, 10.49, 10.35], [5.95, 0.29, 4.39], [13.89, 1.37, 3.62], [2.3, 5.6, 3.35], [5.03, 1.85, 1.49], [8.08, 0.99, 5.11], [3.63, 13.09, 6.37], [10.52, 5.83, 11.45], [2.19, 14.23, 13.87], [3.69, 12.48, 14.38], [13.64, 8.97, 11.73], [4.99, 11.5, 5.35], [0.65, 12.83, 8.74], [13.99, 4.75, 11.81], [10.79, 12.31, 1.72], [2.79, 0.07, 3.28], [7.26, 13.37, 10.72], [8.61, 9.58, 3.26], [4.04, 2.38, 14.03], [13.51, 7.72, 2.61]]}}, "density": {"method": "The volume that VASP's r²SCAN+rVV10 gave after the learned potential's quench.", "known_error": "It was about 4% under the measured density in 32 chalcogenide glasses and films.", "g_per_cm3": 4.19}, "thermal_conductivity": {"method": "Calculated by the harmonic theory of Allen and Feldman, in r²SCAN+rVV10 without spin, by our plane-wave PAW DFT code. That relaxed the cell's atoms again at its volume, to 0.003 eV/Å, and found its force constants by perturbation theory, at 300 eV and Γ. They were interpolated to 4×4×4 wavevectors, with the long-ranged forces of the Born charges. A mode's diffusivity sums its couplings to the others by the heat flux, and we gave that sum's delta function a Gaussian's standard deviation of 0.34 meV, which is four spacings of the lower half of the modes. The modes have Bose–Einstein statistics, and the structure is frozen at every temperature. Anharmonicity, the long free paths of sound waves, any electrons' heat and a film's interfaces are left out.", "known_error": "It usually reads low, and it failed its check on changes. For about 35 chalcogenide glasses and films at room temperature, it gave a median of about 0.75 of the measured value, and 0.6 to 1.15 for eight in ten. Most bulk selenides read about 0.7, as did Ge₂Sb₂Te₅, the best-measured film, while one laboratory's films and two Te-rich glasses mostly read high. It followed the changes among bulk Ge–Ga–Se glasses, but among like tellurides it did worse than assuming none. Other temperatures are unchecked, and many such glasses soften or crystallise below 600 K.", "at_300_k_w_per_m_k": 0.132, "along_x_y_and_z_at_300_k_w_per_m_k": [0.127, 0.145, 0.125], "by_temperature_w_per_m_k": {"100 K": 0.122, "150 K": 0.128, "200 K": 0.13, "250 K": 0.131, "300 K": 0.132, "400 K": 0.133, "500 K": 0.133, "600 K": 0.133}}, "dielectric_response": {"method": "Perturbation theory in r²SCAN+rVV10 by our DFT code, on one shifted k-point, with the ions' part from the harmonic modes at Γ. One soft mode can dominate that part in a cell.", "known_error": "These weren't checked against measurements, and defect levels in a quenched cell's gap can inflate them. In 99 chalcogenide cells the electronic constant was a median 6% above that of a method in VASP, and the static one 9%.", "electronic_dielectric_constant": 7.39, "static_dielectric_constant": 9.01, "mean_born_charges_e": {"As": 1.38, "Se": -0.09}}, "run_times": ["r²SCAN+rVV10 relaxation, perturbation theory with a field and Allen–Feldman sums in our DFT code (100 atoms): 1,740 s on 16 vCPUs (AMD EPYC)."]}